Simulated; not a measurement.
{"film": "amorphous In–Ga–Zn oxide (In:Ga:Zn = 5:1:3)", "defect": "one added H", "method": "Plane-wave PAW DFT in VASP 6.6.1, with the potentials In_d, Ga_d_GW, Zn, O and H, at 450 eV, in a periodic amorphous cell of about 72 metal atoms, made self-consistent at the one k-point (¼, ¼, ¼). Each run begins with a rough one in PBEsol, which in a charged cell gives a BRMIX warning, as it starts from neutral atoms. Every run is a single point at a structure that r²SCAN relaxed in our DFT code, in a cell that a learned potential had quenched. A defect's structure is a minimum from a search about one site. It needn't be the lowest there, nor its charge the stable one. The cell has one defect for about 100 O, and a uniform background cancels any charge. Its O are matched to the perfect film's by the least movement, which also names any vacant site, and a distance from the defect is from the nearest of that site and its H. r²SCAN and LAK are meta-GGAs, and HSE06 is a screened hybrid. A shift is a core electron's binding energy, as XPS sees it, less its element's mean in the perfect cell. An initial-state shift has no hole, and is that of the depth of r²SCAN's 1s level, for the metals too. A shift with the hole comes from the cost in total energy of taking an electron from one atom's O 1s, In 3d, Ga 2p or Zn 2p shell and out of the cell, while the valence electrons relax, without spin, and the atoms and the other core electrons are held. That cost less the 1s level's depth is set against its mean over eight O, or two atoms of that metal, drawn at random from the perfect cell, and the difference is added to the initial-state shift. A defect's cell is aligned with the perfect one on the levels of the half of the atoms that lie furthest from the defect. The atoms described are any hydroxyl's O, the nearest metal to any H on metal and, where electrons are trapped, the nearby metal or pair of metals whose spheres gain most s electrons in r²SCAN. Beside an H, those must also match the metals that hold the electrons in our DFT code. If that leaves no O or no metal, the most changed one is added, which is that within 4 Å whose 1s level the defect moves most, up or down. In, Ga and Zn count as bonded to O within 2.65, 2.35 and 2.5 Å, and to H within 2.45, 2.2 and 2.25, and H to O within 1.3.", "film's_making": "The film is modelled by 6 cubic, periodic and stoichiometric cells of 168 atoms, with no surface and no hydrogen of their own. A learned potential cooled each from a melt, at 10 K/ps from 1,900 to 700 K, at no pressure. 2 more of this film's cells were dropped for beginning to crystallise. r²SCAN relaxed the cells to zero pressure, though a cube keeps a shear stress of about 1 GPa, and aged them: it put a vacancy (neutral, and +2) or a proton at each O, or a hydride beside each metal atom, relaxed, undid that and relaxed again, and kept any form that was over 0.04 eV lower with no O–O or metal–metal bond. A wider search can still find lower ones. A sputtered or ALD film isn't made so, and its structure may differ.", "known_errors": "An initial-state shift can have the wrong sign beside a defect: in our first 450 or so defects, r²SCAN's hole added 0.4 to 1.0 eV at a hydroxyl, and took 0.3 to 1.0 eV from a metal with trapped electrons, 0.2 ± 0.1 from a hydride's metal and 0.1 ± 0.2 from an O beside a vacancy. Beside a charged defect that was alone, with no free carriers, the shifts would be roughly 0.2 eV higher for each positive charge and lower for each negative one, which can be 100% of them, and that isn't added. The few drawn atoms leave the zero of the shifts with a hole unsure by about 0.04 eV, or 8% of a shift of 0.5 eV. In five defects' cells, a cutoff of 600 eV or four k-points moved r²SCAN's shifts by at most 0.01 eV, or 2% of their mean size. Between gases, such shifts were within about 5% of those of PySCF with all electrons, though each metal had only two or three gases. No larger cell was tried, and no second code has repeated a film.", "lab_check": "Against hydroxyls' measured O 1s shifts in eight crystalline hydroxides and oxyhydroxides, r²SCAN's were 14% (0.16 eV) off on average, mostly too small, which passes our bar of 25%. LAK's and HSE06's were 12% off. In amorphous InGaZnO₄, ZnGa₂O₄ and ZnAl₂O₄, seven separations of O 1s from a metal's line, less the same in that metal's own oxide, were 92% (0.23 eV) off in r²SCAN, which misses that bar, though the sources themselves scatter by 0.1 to 0.3 eV. The shifts of metal–metal bonds in GaSe and InSe had the right sign and were 33% too small, but are too few for a test. No shift at a vacancy or a hydride was checked.", "series": "XPS shifts: added H atoms in amorphous In–Ga–Zn oxide (In:Ga:Zn = 5:1:3)", "cell": {"name": "cell 2, site 151", "atoms_with_no_defect": "In40 Ga8 Zn24 O96", "side_Å": 12.97, "film's_density_g/cm³": 6.31}, "charge": "+1", "hydrogen_is": "a hydroxyl", "atoms_within_4_Å_of_the_defect_or_described_below,_by_their_numbers_in_this_cell,_xyz_in_Å": "H 168: 0.00 0.00 0.00; O 122: 0.23 0.33 -0.88; Ga 40: 0.83 2.12 -0.86; O 158: -0.07 -2.11 1.31; O 78: -0.15 0.90 2.34; Zn 64: -0.95 -0.42 -2.31; Zn 60: 0.96 -0.76 2.26; Zn 51: -2.08 1.27 1.97; O 151: -1.89 -1.94 -1.68; O 99: 1.82 2.56 0.60; O 127: 2.70 -0.95 1.49; O 73: 1.88 -2.34 -1.19; Ga 42: 0.74 -3.16 0.03; O 79: -0.76 3.00 -0.99; O 145: -2.84 -0.54 1.75; Zn 67: -2.99 -1.58 -0.11; Ga 46: 3.19 -1.34 -0.22; O 138: 3.27 0.13 -1.27; Zn 58: 2.23 -0.64 -2.69; O 104: 0.58 -0.75 -3.59; In 19: 1.11 2.61 2.56; O 107: 1.76 2.61 -2.35; In 17: -1.90 -2.36 2.52; O 136: -1.60 0.96 -3.50", "about_this_form": ["The film doesn't go back once this defect is undone, so its changes include a lasting rearrangement."], "atoms": [{"line": "O 1s of atom 122", "is": "a hydroxyl's O", "neighbours_(and_how_many_O_each_metal_has)": "Ga at 1.90 Å (4 O), Zn at 1.99 Å (4 O); H at 0.966 Å", "from_the_defect_Å": 0.97, "in_the_perfect_film": "Ga at 1.86 Å (4 O), Zn at 1.90 Å (4 O), Zn at 1.94 Å (4 O)", "moved_from_there_Å": 0.48, "initial-state_shift_in_r²SCAN_eV": 0.91, "of_which_the_change_from_the_perfect_film_eV": 0.91, "shift_with_the_hole_eV": {"r²SCAN": 1.95, "LAK": 2.1, "HSE06": 1.98}}, {"line": "Zn 2p of atom 64", "is": "the most changed metal within 4 Å", "neighbours": "O at 1.90, 1.94, 1.99 and 2.02 Å; nearest metal Zn at 2.95 Å", "from_the_defect_Å": 2.53, "in_the_perfect_film": "O at 1.94, 1.94, 1.96 and 2.04 Å; nearest metal Zn at 2.97 Å", "moved_from_there_Å": 0.13, "initial-state_shift_in_r²SCAN_eV": 0.05, "of_which_the_change_from_the_perfect_film_eV": 0.18, "shift_with_the_hole_eV": {"r²SCAN": 0.05, "LAK": 0.04, "HSE06": 0.06}}], "other_atoms_within_4_Å": {"columns": "the atom (and its neighbours), its distance from the defect in Å, its initial-state shift in r²SCAN, and the change in that from the perfect film, in eV", "rows": ["Ga 40 (4 O) 2.44 -0.36 0.18", "O 158 (InGaZn, was InGaZn2) 2.49 0.30 -0.11", "O 78 (In2Zn2) 2.51 0.28 0.10", "Zn 60 (4 O) 2.56 -0.03 0.03", "Zn 51 (4 O) 3.13 0.46 -0.10", "O 151 (GaZn2) 3.19 0.39 -0.01", "O 99 (In2Ga) 3.20 0.07 0.09", "O 127 (InGaZn) 3.23 0.28 -0.05", "O 73 (Ga2Zn2) 3.23 0.62 -0.12", "Ga 42 (4 O) 3.25 0.52 -0.08", "O 79 (InGaZn) 3.25 -0.52 0.12", "O 145 (In2Zn2) 3.38 0.28 0.01", "Zn 67 (4 O) 3.38 0.19 -0.05", "Ga 46 (4 O) 3.47 -0.22 -0.10", "O 138 (GaZn2) 3.51 -0.30 -0.11", "Zn 58 (4 O) 3.56 0.17 -0.11", "O 104 (GaZn3) 3.72 0.48 -0.09", "In 19 (5 O) 3.82 -0.09 0.05", "O 107 (InGaZn) 3.92 -0.12 0.01", "In 17 (5 O, was 6 O) 3.94 0.30 0.15", "O 136 (In2Zn2) 3.97 0.05 0.05"]}, "initial-state_shifts_in_r²SCAN_of_the_cell's_95_O_other_than_a_hydroxyl's": {"mean_change_from_the_perfect_film_of_the_12_within_4_Å_eV": -0.01, "greatest_eV": {"here": 1.09, "at_the_same_sites_in_the_perfect_film": 1.08}, "number_over_+0.8_eV": {"here": 2, "at_the_same_sites_in_the_perfect_film": 2}}, "rough_addition_to_the_shifts_beside_the_defect_if_it_were_alone,_with_no_background_or_free_carriers,_as_a_point_charge_in_the_film's_calculated_static_permittivity_eV": 0.18, "mean_seconds_for_one_hole_on_16_vCPUs,_with_the_last_two_starting_from_r²SCAN's_orbitals": {"the start in PBEsol": 253, "r²SCAN": 411, "LAK": 506, "HSE06": 2670}, "run_times": ["r²SCAN ground state, with core levels and field gradients, in VASP, 2 runs (168 to 169 atoms): 526 to 593 s each on 16 vCPUs (Intel Xeon).", "single points with a core hole in r²SCAN, then LAK, then HSE06, in VASP, 2 runs (169 atoms): 3,253 to 4,431 s each on 16 vCPUs (AMD EPYC, Intel Xeon).", "LAK ground state, with core levels and field gradients, in VASP (169 atoms): 705 s on 16 vCPUs (Intel Xeon).", "HSE06 ground state, with core levels and field gradients, in VASP (169 atoms): 3,696 s on 16 vCPUs (Intel Xeon)."]}